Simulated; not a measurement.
{"formula": "K2HfTeO6", "space_group": "Fm-3m", "property": "relaxed structure and formation energy", "method": {"name": "r²SCAN", "program": "dft", "known_error": "On oxides and halides in our tests, it missed measured formation enthalpies by 0.07 eV per atom and volumes by 1% on average. Its competing phases and elements may have used any of our builds. Put on one zero, their energies agreed within 0.13 meV per atom in nine of ten, but about one magnetic run in fifty ended in another state."}, "notes": ["A learned potential took the relaxation's first steps, and DFT finished it. No distortion of lower symmetry was looked for, except any that an order of spins or orbitals brings, so the crystal may be unstable against one.", "The values with spin–orbit coupling rest on a further run, with no atom moved. All the others leave it out.", "The hull is built from a list of measured and predicted phases of these elements, in the same method. Most of those were relaxed by a learned potential and then loosely by DFT, which in a few left the potential's cell as it was.", "In our tests the cohesive energies of 22 transition metals missed by 0.4 eV per atom on average, and a compound carries its elements' errors in proportion.", "The formation energy is relative to bcc K, hcp Hf, trigonal Te and O₂ molecules.", "Our list of phases has no other structure of this formula, so none was compared.", "The gap in r²SCAN is typically 20 to 30% too narrow, by our tests."], "structure": {"cell": {"a": 8.008}, "sites": [["K", "8c", 0.25, 0.25, 0.25], ["Hf", "4a", 0, 0, 0], ["Te", "4b", 0.5, 0.5, 0.5], ["O", "24e", 0.2595, 0, 0]], "relaxed_in": "r²SCAN", "before_relaxation": {"source": "a calculated one from the Open Quantum Materials Database", "space_group": "Fm-3m", "cell": {"a": 8.023}, "sites": [["K", "8c", 0.25, 0.25, 0.25], ["Hf", "4a", 0, 0, 0], ["Te", "4b", 0.5, 0.5, 0.5], ["O", "24e", 0.2583, 0, 0]]}}, "values": {"formation_energy_eV_per_atom": -2.285, "energy_above_hull_meV_per_atom": 0, "cohesive_energy_eV_per_atom": 5.02, "band_gap_eV": 3.23, "gap_is_direct": false, "least_direct_gap_eV": 3.27, "density_g_per_cm3": 6.21, "volume_Å3_per_atom": 12.84, "magnetic_order": "none", "formation_energy_with_spin_orbit_eV_per_atom": -2.276, "band_gap_with_spin_orbit_eV": 3.23, "least_direct_gap_with_spin_orbit_eV": 3.27, "dimensions_of_bonding": 3, "is_polar": false, "nearest_neighbours_Å": {"Te–O": 1.93, "Hf–O": 2.08, "K–O": 2.83}, "neighbours": {"K": "12 O at 2.83 Å [KO₁₂ cuboctahedron]", "Hf": "6 O at 2.08 Å [HfO₆ octahedron]", "Te": "6 O at 1.93 Å [TeO₆ octahedron]", "O": "1 Te at 1.93 Å, 1 Hf at 2.08 Å (Te–O–Hf 180°) and 4 K at 2.83 Å"}, "shortest_distances_of_other_pairs_Å": {"K–Hf": 3.47}, "lowest_mixture_of_other_formulas": [{"formula": "K2TeO4", "space_group": "C2/c", "share_of_atoms": 0.7, "formation_energy_eV_per_atom": -1.558, "structure_is_from": "our own calculations"}, {"formula": "HfO2", "space_group": "P2_1/c", "share_of_atoms": 0.3, "formation_energy_eV_per_atom": -3.802, "structure_is_from": "the Materials Project"}], "energy_above_that_mixture_meV_per_atom": -54}, "notes_on_the_results": {"notes": ["Through its 6 O, Hf shares corners with 6 Te. Through its 6 O, Te shares corners with 6 Hf. That count leaves out K.", "The relaxed crystal is itself among the listed phases, one from OQMD.", "No moments survive from a start with parallel spins.", "The band gap is indirect, from Γ to X. The least direct gap lies at X."]}, "run_times": {"relaxation_and_ground_state": ["The learned potential PET-MAD, first guess at the structure, which DFT may not use (10 atoms): 13 s on 4 vCPUs (AMD EPYC).", "r²SCAN single point, 3 runs (10 atoms): from 5 s (4×4×4 k-mesh) to 6 s (7×7×7 k-mesh) on 4 vCPUs (AMD EPYC), summing to 17 s.", "r²SCAN relaxation (10 atoms, 4×4×4 k-mesh, 5 steps): 7 s on 4 vCPUs (AMD EPYC).", "r²SCAN single point with band energies, 2 runs (10 atoms, 4×4×4 k-mesh): 6 s (bands at 6 k-points) and 8 s (bands at 33 k-points) on 4 vCPUs (AMD EPYC).", "r²SCAN+SOC single point with band energies (10 atoms, 4×4×4 k-mesh, bands at 6 k-points): 8 s on 4 vCPUs (AMD EPYC).", "Together these used 3.9 vCPU-minutes."]}}